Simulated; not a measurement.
{"formula": "MnFeIrSi", "space_group": "F-43m", "property": "altermagnetism and spin splitting", "method": {"name": "r²SCAN", "program": "dft", "known_error": "Its classing of a given order agreed with a second analysis for all 137 antiferromagnets in our tests, so it is as sure as the calculated order and structure."}, "notes": ["The values leave out spin–orbit coupling.", "The remaining notes are on the crystal's structure and ground state.", "r²SCAN puts the magnetic metals Cr, Fe and Co too low in energy beside many of their compounds, so one that has been made can seem unstable, most of all where that element is among its competing phases.", "r²SCAN can give a metal moments that are too large, or that the real one lacks, and can choose the wrong order."], "caution": "The crystal's structure or ground state is in some doubt; see the notes after the results.", "structure": {"cell": {"a": 5.826}, "sites": [["Mn", "4a", 0, 0, 0], ["Fe", "4c", 0.25, 0.25, 0.25], ["Ir", "4d", 0.75, 0.75, 0.75], ["Si", "4b", 0.5, 0.5, 0.5]], "relaxed_in": "r²SCAN", "starting_structure": "a calculated one from the Open Quantum Materials Database"}, "values": {"is_altermagnet": false, "largest_spin_moment_within_a_sphere_μB": 3.34}, "ground_state": {"method": "r²SCAN", "program": "dft", "energy_above_hull_meV_per_atom": 128, "magnetic_order": "antiferromagnetic"}, "notes_on_the_results": {"notes": ["In the calculated order, spins are opposed in 1/4 of the Fe–Mn pairs at 2.52 Å. The real crystal's pattern can be another.", "It isn't an altermagnet, since a translation takes one spin's atoms to the other's, which makes the two spins' bands the same at every k-point. None of the orders that were searched is one.", "The remaining notes are on the crystal's structure and ground state.", "In its magnetic order, a distortion strains the crystal by up to 0.7% and shifts atoms by up to 0.04 Å, which is averaged out in the structure that is given."]}}